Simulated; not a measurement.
{"formula": "Ba2SrThSe7", "space_group": "Imm2", "property": "refractive index and optical absorption", "method": {"name": "r²SCAN+rVV10 by independent particles, moved to HSE06's gap, without excitons, local fields, phonons or spin–orbit coupling", "program": "dft", "known_error": "In our tests on 54 crystals with direct gaps over 1.2 eV, it missed the refractive index measured below the gap by 3% on average, while Abbe numbers were about a quarter too high, and absorption near the edge was often only half the measured."}, "notes": ["Local fields, which are strong in a molecule or a molecular ion, would lower the index most along its bonds, and can halve the birefringence.", "The onsets share the error of HSE06's gap. In our tests on 150 semiconductors to which it gave 1 to 4 eV, HSE06 missed the measured gap by 0.3 eV on average, and was up to about 1 eV too narrow in ionic ones.", "Coordinates of k are in the reciprocal axes of the conventional cell."], "caution": "Some of these results are doubtful; see the notes after them.", "structure": {"cell": {"a": 5.749, "b": 12.426, "c": 9.411}, "sites": [["Ba", "4d", 0, 0.2605, 0], ["Sr", "2a", 0, 0, 0.2893], ["Th", "2b", 0, 0.5, 0.3833], ["Se", "2a", 0, 0, 0.9492], ["Se", "4c", 0.2921, 0, 0.586], ["Se", "4d", 0, 0.2647, 0.3427], ["Se", "4d", 0, 0.4045, 0.6838]], "relaxed_in": "r²SCAN+rVV10", "starting_structure": "a calculated one, made by putting other elements into a structure from the Materials Project or the Crystallography Open Database and relaxing it with the learned potential PET-OMat"}, "values": {"refractive_index_at_long_wavelengths": 2.46, "electronic_permittivity": 6.03, "refractive_index_at_589_nm": 2.68, "refractive_index_at_589_nm_by_polarisation": {"along a": 2.75, "along b": 2.65, "along c": 2.64}, "birefringence_at_long_wavelengths": 0.13, "birefringence_at_589_nm": 0.116, "abbe_number": null, "onset_of_direct_absorption_at_1_per_μm_eV": 2.22, "onset_above_band_gap_eV": 0.68, "onset_of_direct_absorption_at_10_per_μm_eV": 2.93, "direct_absorption_at_589_nm_per_μm": 0.46, "efficiency_of_an_ideal_solar_cell_0.5_μm_thick_by_direct_absorption_percent": 13.1}, "ground_state": {"method": "r²SCAN+rVV10", "program": "dft", "energy_above_hull_meV_per_atom": 21, "magnetic_order": "none"}, "notes_on_the_results": {"notes": ["Every transition is moved up by 0.57 eV, which makes the least direct gap 1.55 eV, as in HSE06. That is also its band gap, to within 0.02 eV.", "The transition across r²SCAN+rVV10's least direct gap, at a point near k = (0.5, 0, 0), is forbidden or nearly so: its Kane energy 2|p|²/m is under 0.01 eV. The first transition at that point whose mean Kane energy is 1 eV or more lies 2.63 eV higher.", "Direct absorption that is under 1 per μm, but can still matter in a thick piece, begins at the least direct gap of 1.55 eV.", "Some polarisation reaches 1 per μm at 2.17 eV, and at 2.74 eV all of them do, a spread of 0.57 eV. By axis, it is first reached at 2.32 eV along a, 2.74 eV along b and 2.17 eV along c.", "Up to 9 eV, the mean ε₂, smoothed by 0.1 eV, has peaks of 7.3 at 4.7 eV and 11 at 6.8 eV.", "Light of 589 nm lies above the direct gap, so the index there is the real part of a complex one, which we haven't tested and which can change fast with the wavelength. The mean index rises by 0.1836 from 656 to 486 nm, for an Abbe number of 9.2, which doesn't count, since the crystal absorbs at or near those wavelengths.", "Sunlight (AM1.5G) offers 27.9 mA/cm² above the band gap of 1.53 eV, of which a film 500 nm thick on a mirror, with no reflection at its front, absorbs 11.7. With only the radiative loss of a perfect absorber with that gap, a film's efficiency would be 13.1%.", "Spin–orbit coupling, which is left out, narrows the least direct gap by 0.05 eV, and may move the onsets by as much.", "The remaining notes are on the crystal's structure and ground state.", "At its size, the gap in r²SCAN+rVV10 is typically 20 to 40% too narrow, by our tests, and can be under half the real one."]}, "run_times": {"this_property": ["HSE06 single point with band energies (11 atoms, 45 k-points, bands at 7 k-points): 26 s on 16 vCPUs (AMD EPYC).", "r²SCAN+rVV10 single point with independent-particle optics (11 atoms, 45 k-points, 163 bands, k·p interpolation between the k-points): 1.7 min on 4 vCPUs (Intel Xeon).", "r²SCAN+rVV10 single point with independent-particle optics (11 atoms, 45 k-points, 1 k-point for the optics, 45 empty bands): 70 s on 4 vCPUs (Intel Xeon).", "Together these used 18 vCPU-minutes."]}}